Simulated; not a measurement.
{"formula": "PaHI6", "space_group": "C2/m", "property": "Bader charges", "method": {"name": "r²SCAN+rVV10, with Bader's analysis of the density", "program": "our DFT code", "known_error": "In our tests on over 100 crystals, our DFT code's and VASP's mean charges of an element differed by 0.01 e in the median, and by about 0.3 e at most, in perchlorates, where our DFT code's match a calculation with all the electrons."}, "notes": ["Sites are numbered by element in the order of the structure's list, and are given only where an element's atoms differ by 0.05 e or more.", "A Bader charge is not an oxidation state: in a salt it's usually smaller, and in an alloy it also counts how the atoms share the space.", "Our own script averages the atoms' charges, and gives any maximum of the density on a bond between two like atoms of a non-metal or metalloid to those atoms.", "The values leave out spin–orbit coupling.", "The remaining notes are on the crystal's structure and ground state.", "Few compounds of Pa have been made, so a missing competing phase is likelier than usual.", "Where empty 5f levels set the gap, that in r²SCAN+rVV10 can be far narrower than a hybrid functional's, and we haven't tested it against measurement.", "With spin–orbit coupling a gap in r²SCAN+rVV10 is usually too narrow, so it needn't be nearer the real one than the gap without."], "structure": {"cell": {"a": 7.428, "b": 12.627, "c": 7.402, "beta": 112.91}, "sites": [["Pa", "2a", 0, 0, 0], ["H", "2c", 0, 0, 0.5], ["I", "4i", 0.2306, 0, 0.7363], ["I", "8j", 0.2534, 0.1619, 0.2471]], "relaxed_in": "r²SCAN+rVV10", "starting_structure": "a calculated one from the Alexandria database"}, "values": {"mean_charges_e": {"Pa": 2.13, "H": 0.11, "I": -0.37}, "charges_of_unlike_sites_e": {"I1": -0.26, "I2": -0.43}, "mean_basin_volumes_Å3": {"Pa": 20.9, "H": 5.2, "I": 48.7}}, "ground_state": {"method": "r²SCAN+rVV10", "program": "our DFT code", "energy_above_hull_meV_per_atom": 17, "magnetic_order": "none"}, "run_times": {"this_property": ["Our DFT code, r²SCAN+rVV10 single point with Bader charges (8 atoms, 5×5×5 k-mesh): 67 s on 4 vCPUs (Intel Xeon)."]}}